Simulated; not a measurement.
{"formula": "V2NiPt5", "space_group": "Pbam", "property": "relaxed structure and formation energy", "method": {"name": "r²SCAN", "program": "our DFT code", "known_error": "On magnetic metals in our tests, it missed measured formation enthalpies by 0.08 eV per atom and volumes by 2% on average. Its competing phases and elements may have used any of our builds. Put on one zero, their energies agreed within 0.13 meV per atom in nine of ten, but about one magnetic run in fifty ended in another state."}, "notes": ["A learned potential took the relaxation's first steps, and DFT finished it. No distortion of lower symmetry was looked for, except any that an order of spins or orbitals brings, so the crystal may be unstable against one.", "The values with spin–orbit coupling rest on a further run, with no atom moved and the spins started along c. All the others leave it out. In our tests on six compounds, our DFT code and VASP differed by 0.01 eV per atom on average in the coupling's effect on the formation energy.", "The hull is built from a list of measured and predicted phases of these elements, in the same method. Most of those were relaxed by a learned potential and then loosely by DFT, which in a few left the potential's cell as it was.", "In our tests the cohesive energies of 22 transition metals missed by 0.4 eV per atom on average, and a compound carries its elements' errors in proportion.", "The states at the Fermi level are averaged over about 0.1 eV.", "A label such as Pt1 counts that element's sites, in the structure's order.", "The formation energy is relative to bcc V, ferromagnetic fcc Ni and fcc Pt.", "Our list of phases has no other structure of this formula, so none was compared.", "r²SCAN can give a metal moments that are too large, or that the real one lacks, and can choose the wrong order."], "structure": {"cell": {"a": 5.439, "b": 10.853, "c": 3.866}, "sites": [["V", "4g", 0.2439, 0.3749, 0], ["Ni", "2b", 0, 0, 0.5], ["Pt", "2d", 0, 0.5, 0.5], ["Pt", "4g", 0.2337, 0.1178, 0], ["Pt", "4h", 0.0126, 0.7538, 0.5]], "relaxed_in": "r²SCAN", "before_relaxation": {"source": "a calculated one from the Alexandria database", "space_group": "Pbam", "cell": {"a": 5.484, "b": 10.948, "c": 3.875}, "sites": [["V", "4g", 0.2489, 0.3766, 0], ["Ni", "2b", 0, 0, 0.5], ["Pt", "2d", 0, 0.5, 0.5], ["Pt", "4g", 0.2361, 0.1183, 0], ["Pt", "4h", 0.011, 0.7539, 0.5]]}}, "values": {"formation_energy_eV_per_atom": -0.485, "energy_above_hull_meV_per_atom": 26, "cohesive_energy_eV_per_atom": 5.79, "band_gap_eV": 0.0, "states_at_fermi_level_per_eV_per_atom": 0.92, "unenhanced_sommerfeld_coefficient_mJ_per_K2_per_mol_of_atoms": 2.16, "density_g_per_cm3": 16.53, "volume_Å3_per_atom": 14.26, "magnetic_order": "ferrimagnetic", "kind_of_order_is_decided_in_this_method": true, "net_moment_μB_per_formula_unit": 2.29, "formation_energy_with_spin_orbit_eV_per_atom": -0.473, "band_gap_with_spin_orbit_eV": 0.0, "states_at_fermi_level_with_spin_orbit_per_eV_per_atom": 0.93, "dimensions_of_bonding": 3, "is_polar": false, "nearest_neighbours_Å": {"Ni–Pt": 2.64, "V–Pt": 2.64}, "neighbours": {"V": "10 Pt at 2.64 to 2.79 Å and 2 Ni at 2.74 Å [cuboctahedron]", "Ni": "8 Pt (4 at 2.64, 2 at 2.67 and 2 at 2.72 Å) and 4 V at 2.74 Å [cuboctahedron]", "Pt1": "4 V at 2.71 Å, 2 Ni at 2.72 Å and 6 Pt (4 at 2.73 and 2 at 2.76 Å) [cuboctahedron]", "Pt2": "4 V at 2.64 to 2.79 Å, 2 Ni at 2.64 Å and 6 Pt (4 at 2.73 and 2 at 2.80 Å) [cuboctahedron]", "Pt3": "1 Ni at 2.67 Å, 4 V (2 at 2.69 and 2 at 2.76 Å) and 7 Pt at 2.72 to 2.80 Å [cuboctahedron]"}, "shortest_distances_of_other_pairs_Å": {"V–V": 3.8, "Ni–Ni": 3.87}, "lowest_mixture_of_other_formulas": [{"formula": "VPt3", "space_group": "Pm-3m", "share_of_atoms": 0.5, "formation_energy_eV_per_atom": -0.524, "structure_is_from": "the Materials Project"}, {"formula": "VNiPt2", "space_group": "Pmmn", "share_of_atoms": 0.5, "formation_energy_eV_per_atom": -0.498, "structure_is_from": "Alexandria"}], "energy_above_that_mixture_meV_per_atom": 26}, "run_times": {"relaxation_and_ground_state": ["The learned potential PET-OMat, first guess at the structure, which DFT may not use (16 atoms): 9 s on 4 vCPUs (Intel Xeon).", "Our DFT code, r²SCAN single point, with its SCF unconverged (16 atoms, 48 k-points, spin-polarised): 6.0 min on 4 vCPUs (Intel Xeon).", "Our DFT code, r²SCAN single point, 6 runs (spin-polarised): from 2.2 min (16 atoms, 140 k-points, light settings) to 10 min (32 atoms, 96 k-points, light settings) on 16 vCPUs (Intel Xeon), summing to 33 min.", "Our DFT code, r²SCAN relaxation, 2 runs (spin-polarised): 53 s (16 atoms, 180 k-points, 5 steps) and 2.9 min (32 atoms, 96 k-points, 9 steps) on 16 vCPUs.", "Our DFT code, r²SCAN single point (16 atoms, 140 k-points, light settings): 25 s on 4 vCPUs (Intel Xeon).", "Our DFT code, r²SCAN single point, 24 runs (spin-polarised): from 17 s (16 atoms, 140 k-points, light settings) to 4.3 min (32 atoms, 210 k-points) on 16 vCPUs, summing to 20 min.", "Our DFT code, r²SCAN single point with band energies (16 atoms, 420 k-points, bands at 195 k-points, spin-polarised): 72 s on 16 vCPUs (Intel Xeon).", "Our DFT code, r²SCAN single point with density of states (16 atoms, 108 k-points, 864-point k-mesh for the density of states, spin-polarised): 53 s on 16 vCPUs (Intel Xeon).", "Our DFT code, r²SCAN+SOC single point with density of states (16 atoms, 108 k-points, 864-point k-mesh for the density of states): 2.1 min on 16 vCPUs (Intel Xeon).", "Together these used 17 vCPU-hours."]}}